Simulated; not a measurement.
{"formula": "Sr2Cu2US5", "space_group": "C2/m", "property": "dielectric response", "method": {"name": "r²SCAN finite displacements for the vibrations and the Born charges, by forces and Berry phases, and HSE06 perturbation theory for the electronic permittivity, at 0 K, in its magnetic order", "program": "dft", "known_error": "In our tests of this method on magnetic insulators in which HSE06 gave a value, most of them with a U, the electronic permittivity was typically 5% from the measured one (12 crystals, whose mean errors reached 10%), and the static one typically 7% (15, many measured at room temperature, whose mean errors reached 21%)."}, "notes": ["Perturbation theory here doesn't take r²SCAN with spin, so the electronic permittivity is HSE06's, on the same structure.", "The indices and the reflectance, at normal incidence, hold well below the gap and above the vibrations, and the polarisability is by Clausius and Mossotti's relation. A single permittivity is a mean over directions, and the single index and the reflectance follow from the mean electronic permittivity. The principal indices are listed lowest first, and the birefringence is their spread.", "Tensors have x along a and y in the plane of a and b, and a Born tensor is that of the atom at its site's listed position, with a row for each direction of the field. An element's sites are numbered in the structure's order.", "The listed frequencies are harmonic, at Γ and transverse, with each degenerate set given once. Stability away from Γ wasn't calculated.", "The remaining notes are on the crystal's structure and ground state.", "A partly filled 5f shell has several states in r²SCAN, and a calculation can end in one that is up to 0.1 eV per atom above the lowest, with another gap and another ranking of the magnetic orders.", "The ground state's moments on uranium are the spins alone, without the orbital moments that spin–orbit coupling brings. The real moments on uranium, and their order, may be quite different, or they may vanish.", "r²SCAN puts the filled 5f levels of uranium too high and the empty ones too low, so the real gap may be much wider than r²SCAN's.", "The ground state's two gaps alone don't show whether spin–orbit coupling has inverted the bands.", "With spin–orbit coupling a gap in r²SCAN is usually too narrow, unless the bands are inverted, so it needn't be nearer the real one than the gap without.", "r²SCAN can choose the wrong magnetic order, or give one to a crystal that really has none."], "caution": "Some of these results are doubtful; see the notes after them.", "values": {"static_permittivity": 14.2, "electronic_permittivity": 6.1, "ionic_permittivity": 8.09, "refractive_index": 2.47, "principal_refractive_indices": [2.322, 2.528, 2.554], "birefringence": 0.232, "reflectance_below_the_gap": 0.18, "electronic_polarisability_Å3_per_formula_unit": 32.7, "static_permittivity_tensor": [[11.6, 0, -0.9], [0, 13.5, 0], [-0.9, 0, 17.4]], "electronic_permittivity_tensor": [[5.52, 0, -0.33], [0, 6.52, 0], [-0.33, 0, 6.26]], "born_charges_e": [{"site": "Sr", "mean": 2.76, "tensor": [[3.08, 0, 0.19], [0, 2.57, 0], [0.34, 0, 2.62]]}, {"site": "Cu", "mean": 0.55, "tensor": [[0.58, 0, -0.13], [0, 0.46, 0], [-0.36, 0, 0.6]]}, {"site": "U", "mean": 3.99, "tensor": [[2.34, 0, -0.2], [0, 5.28, 0], [-0.15, 0, 4.35]]}, {"site": "S1", "mean": -2.16, "tensor": [[-2.03, 0, -0.01], [0, -1.88, 0], [0.12, 0, -2.56]]}, {"site": "S2", "mean": -1.95, "tensor": [[-1.62, 0, -0.21], [0, -1.63, 0], [-0.6, 0, -2.61]]}, {"site": "S3", "mean": -2.27, "tensor": [[-2.19, 0, 0.25], [0, -3.1, 0], [0.64, 0, -1.51]]}], "infrared_active_frequencies_cm-1": [59, 75, 89, 93, 111, 124, 188, 194, 197, 212, 237, 248, 251, 271, 340], "permittivity_that_each_adds": [2.07, 0.13, 0.26, 0.05, 0.94, 0.04, 0.23, 0.47, 1.83, 1.13, 0.34, 0.26, 0.1, 0.2, 0.04], "other_optical_frequencies_cm-1": [69, 80, 99, 108, 124, 159, 178, 201, 235, 250, 264, 305], "highest_polar_longitudinal_frequency_cm-1": 346}, "structure": {"cell": {"a": 13.061, "b": 3.981, "c": 9.323, "beta": 116.04}, "sites": [["Sr", "4i", 0.1712, 0, 0.6996], ["Cu", "4i", 0.4408, 0, 0.6991], ["U", "2a", 0, 0, 0], ["S", "2d", 0, 0.5, 0.5], ["S", "4i", 0.1551, 0, 0.3065], ["S", "4i", 0.3842, 0, 0.0729]], "relaxed_in": "r²SCAN", "starting_structure": "a calculated one from the Materials Project"}, "ground_state": {"method": "r²SCAN", "program": "dft", "energy_above_hull_meV_per_atom": 0, "magnetic_order": "ferromagnetic", "kind_of_order_is_decided_in_this_method": false}, "notes_on_the_results": {"notes": ["Of the 8.09 that the ions add to the mean permittivity, 2.07 comes from the vibration at 59 cm⁻¹ (kinetic energy 60% Sr, 16% S and 16% U), 1.83 from that at 197 cm⁻¹ (79% S and 14% Sr) and 1.13 from that at 212 cm⁻¹ (76% S and 17% U). The polar vibrations' mean frequency, weighted by what each adds and taken over inverse squares, is 98 cm⁻¹.", "The lowest optical vibration's kinetic energy is 60% Sr, 16% S and 16% U, and the highest one's 91% S.", "Spin–orbit coupling may invert the bands, and these values, which leave it out, could then be far off.", "Where the gap without exact exchange is narrow or closed, as it is here, HSE06's electronic permittivity can be far off.", "The structure's symmetry forbids piezoelectricity.", "For comparison, the crystal was relaxed again and calculated wholly in PBEsol, with a U of 4 eV on uranium. Its volume there is 3.6% smaller. Its gap on the k-mesh is then 0.53 eV. That gives a mean electronic permittivity of 7.76 and a static one of 16.6, with the lowest vibration at 57 cm⁻¹. That relaxation, and any run in PBEsol with phonons or Berry phases, count in this record's times, but not in its values.", "The remaining notes are on the crystal's structure and ground state.", "The magnetic order is undecided, since the lowest states are too close to rank with confidence."]}, "run_times": {"this_property": ["r²SCAN finite-difference Γ-point phonons with their ground state (10 atoms, 200 k-points, spin-polarised): 13 min on 16 vCPUs (AMD EPYC).", "r²SCAN single point with Berry-phase polarisation, 21 runs (10 atoms, 10×10×10 k-mesh, spin-polarised): 4.3 to 15 min each on 16 vCPUs (AMD EPYC), summing to 3.2 h.", "HSE06 single point (10 atoms, 36 k-points, spin-polarised): 4.3 min on 16 vCPUs (AMD EPYC).", "HSE06 DFPT permittivity and Born charges with their ground state (10 atoms, 36 k-points, 128-point k-mesh for the field's response in a reduced basis, 360-point k-mesh for the sum of the electric susceptibility, 18-point k-mesh for the exact exchange in that response, spin-polarised): 94 min on 32 vCPUs (Intel Xeon).", "PBEsol+U single point, 4 runs (10 atoms, spin-polarised): from 10 s (24 k-points, light settings) to 2.5 min (48 k-points) on 4 vCPUs (AMD EPYC), summing to 3.8 min.", "PBEsol+U single point (10 atoms, 192 k-points, spin-polarised): 56 s on 16 vCPUs (AMD EPYC).", "PBEsol+U search for the lowest filling of the orbitals, 2 runs (10 atoms, 16 k-points, spin-polarised, light settings): 16 s to 3.5 min each on 4 vCPUs (AMD EPYC).", "PBEsol+U relaxation, 3 runs (10 atoms, spin-polarised): from 1.8 min (192 k-points, 2 steps) to 3.4 min (108 k-points, 10 steps) on 16 vCPUs (AMD EPYC), summing to 7.0 min.", "PBEsol+U single point with band energies, 2 runs (10 atoms, 192 k-points, spin-polarised): 25 s (bands at 14 k-points) and 57 s (bands at 314 k-points) on 16 vCPUs (AMD EPYC).", "PBEsol+U DFPT Γ-point phonons, permittivity and Born charges with their ground state (10 atoms, 192 k-points, 384-point k-mesh for the field's response in a reduced basis, 1,280-point k-mesh for the sum of the electric susceptibility, spin-polarised): 43 min on 16 vCPUs (AMD EPYC).", "Together these used 121 vCPU-hours."]}}